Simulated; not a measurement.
{"formula": "CuBe2Cl6", "space_group": "C2/c", "property": "Bader charges", "method": {"name": "r²SCAN+U+rVV10 (U = 3 eV on Cu), with Bader's analysis of the density", "program": "our DFT code", "known_error": "In our tests on over 100 crystals, our DFT code's and VASP's mean charges of an element differed by 0.01 e in the median, and by about 0.3 e at most, in perchlorates, where our DFT code's match a calculation with all the electrons."}, "notes": ["Sites are numbered by element in the order of the structure's list, and are given only where an element's atoms differ by 0.05 e or more.", "A Bader charge is not an oxidation state: in a salt it's usually smaller, and in an alloy it also counts how the atoms share the space.", "Our own script averages the atoms' charges, and gives any maximum of the density on a bond between two like atoms of a non-metal or metalloid to those atoms.", "The remaining notes are on the crystal's structure and ground state.", "In our tests on five chlorides and bromides, the gap in r²SCAN with a U was up to 1.5 eV too narrow.", "r²SCAN+U+rVV10 can choose the wrong magnetic order, or give one to a crystal that really has none."], "values": {"mean_charges_e": {"Cu": 0.99, "Be": 1.72, "Cl": -0.74}, "charges_of_unlike_sites_e": {"Cl1": -0.67, "Cl2": -0.69, "Cl3": -0.86}, "mean_basin_volumes_Å3": {"Cu": 11.1, "Be": 1.8, "Cl": 29.2}}, "structure": {"cell": {"a": 11.765, "b": 10.476, "c": 6.641, "beta": 106.4}, "sites": [["Cu", "4e", 0, 0.0493, 0.25], ["Be", "8f", 0.249, 0.023, 0.2519], ["Cl", "8f", 0.1182, 0.1091, 0.6849], ["Cl", "8f", 0.1485, 0.1838, 0.2171], ["Cl", "8f", 0.1469, 0.4941, 0.9457]], "relaxed_in": "r²SCAN+U+rVV10 (U = 3 eV on Cu)", "starting_structure": "a calculated one from the Alexandria database"}, "ground_state": {"method": "r²SCAN+U+rVV10", "program": "our DFT code", "energy_above_hull_meV_per_atom": 47, "magnetic_order": "antiferromagnetic"}, "notes_on_the_results": {"notes": ["The basins leave out 3% of the cell, where the density is under 0.001 electrons per bohr³."]}, "run_times": {"this_property": ["Our DFT code, r²SCAN+U+rVV10 single point with Bader charges (36 atoms, 48 k-points, spin-polarised): 98 s on 16 vCPUs (Intel Xeon)."]}}